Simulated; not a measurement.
{"formula": "TlAc3O3", "space_group": "C2/m", "property": "orbital make-up of the electronic states", "method": {"name": "r²SCAN+rVV10, with Löwdin's projections of the states", "program": "our DFT code", "known_error": "In our tests on 61 crystals, our DFT code and VASP agreed within 0.05 eV on a centre and 1 point on a share nine times in ten, but another choice of orbitals often changes a share by 10 to 60% of itself, and typically moves a centre by 0.1 eV, or by 0.3 for an early metal's d and 0.7 for a metal's p."}, "notes": ["Our DFT code projects the states on free atoms' orbitals, made orthogonal by Löwdin's method, and our own script averages over energy, so counts and shares are approximate.", "A shell's centre is the mean energy of the middle 80% of its filled states, over all its element's atoms, and its marks are the means around their 10% and 90% points. Its count includes its share of the bonds, so a formally empty shell has one too.", "What a shell has below the lowest energy that is counted, as in the 2s bands of N, O and F, is left out, so its count can be short.", "Energies are from the Fermi level, and states are counted down to −12 eV, or −17 for Tl 6s. A shell may have gaps between its marks, so its centre is a mean and needn't be a level. Weight in a distant band can pull a mark far out, and the centre too.", "Densities of states are of both spins, and are converged to about 5%, except beside narrow peaks and in dips. Those at the Fermi level are averaged over about 0.1 eV, so beside a steep edge they take in its tail.", "The rest of the states lies in shells that aren't named, such as most elements' outer s, or in no orbital, as between the atoms. Most metals' empty p shells aren't projected on, so their neighbours' counts and shares take in part of that weight.", "The d shell of Ac is wide enough to take in part of the neighbours' states, so its weight in the filled states and at the Fermi level can be too high.", "The f shell of Ac is empty in the free atom, so its count is mixed in from other states, and its weight in the filled states and at the Fermi level depends much on the projection.", "These states are calculated without spin–orbit coupling, which would split Tl 6p."], "values": {"filled_shells": {"Tl 6s": {"electrons_per_atom": 1.3, "centre_eV": -6.15, "lower_mark_eV": -7.0, "upper_mark_eV": -4.7}, "Tl 6p": {"electrons_per_atom": 2.1, "centre_eV": -0.66, "lower_mark_eV": -2.5, "upper_mark_eV": -0.2}, "Ac 6d": {"electrons_per_atom": 1.3, "centre_eV": -3.79, "lower_mark_eV": -5.8, "upper_mark_eV": -0.3}, "Ac 5f": {"electrons_per_atom": 0.4, "centre_eV": -3.73, "lower_mark_eV": -5.5, "upper_mark_eV": -0.4}, "O 2p": {"electrons_per_atom": 4.6, "centre_eV": -4.5, "lower_mark_eV": -5.2, "upper_mark_eV": -3.8}}, "states_at_the_fermi_level_per_eV_per_atom": null, "mean_states_per_eV_per_atom_in_ranges_from_the_fermi_level": {"−1.5 to 0 eV": 0.38, "−0.3 to 0 eV": null, "0 to 0.3 eV": 0.12, "0 to 1.5 eV": 0.26}, "shares_at_the_fermi_level_percent": {"Tl 6p": 42, "Ac 6d": 31, "Ac 5f": 9, "O 2p": 7, "Tl 6s": 1, "the rest": 10}, "states_at_the_fermi_level_per_eV_per_atom_of_its_element": null}, "structure": {"cell": {"a": 15.298, "b": 4.162, "c": 12.982, "beta": 122.48}, "sites": [["Tl", "4i", 0.1011, 0, 0.1541], ["Ac", "4i", 0.1544, 0, 0.7003], ["Ac", "4i", 0.3753, 0, 0.6054], ["Ac", "4i", 0.3765, 0, 0.0636], ["O", "4i", 0.1756, 0, 0.517], ["O", "4i", 0.1925, 0, 0.9045], ["O", "4i", 0.4365, 0, 0.3112]], "relaxed_in": "r²SCAN+rVV10", "starting_structure": "a calculated one from the Alexandria database"}, "ground_state": {"method": "r²SCAN+rVV10", "program": "our DFT code", "energy_above_hull_meV_per_atom": 17, "magnetic_order": "none"}, "notes_on_the_results": {"notes": ["No value is given for the states at the Fermi level, since the states vary too steeply with energy there for an average to describe them.", "No value is given for the mean density of states from −0.3 to 0 eV, since the k-mesh may be too coarse for it.", "Within 1.5 eV of the Fermi level the density of states, per eV and atom and averaged over about 0.1 eV, is highest (0.83) at −0.25 eV. It stays above half of that from −0.38 to −0.08 eV. Unaveraged, it is under 0.002, as in a gap or a very light band, from about −3.50 to −1.50 eV."]}, "run_times": {"this_property": ["Our DFT code, r²SCAN+rVV10 single point with density of states (14 atoms, 9×9×9 k-mesh, 17×17×17 k-mesh for the density of states): 8.0 min on 16 vCPUs (Intel Xeon)."]}}